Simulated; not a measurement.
{"reaction": "[In(H₂O)₆]³⁺ + C₄H₄O₄²⁻ ⇌ [In(C₄H₄O₄)(H₂O)₅]⁺ + H₂O", "what": "Binding of C₄H₄O₄²⁻, to give In(III) with 1 × succinate, at a net charge of +1", "ligand": {"name": "succinate", "as_a_neutral_molecule": "C₄H₆O₄", "SMILES_without_its_movable_protons,_and_with_its_donors_numbered": "[O-:1]C(=[O:2])CCC([O-:3])=[O:4]"}, "about": "An equilibrium in water at 25 °C and infinite dilution, of the sort that decides what wet etches, cleans and polishes dissolve and keep in solution. A complex here has one central atom, and is given in its lowest form found, with whatever number of bound waters that has. Ions and ligands are crossed to fill series, so many of these species would really precipitate, polymerise or react further, or form too slowly to be seen, and none of that is considered.", "series": ["Binding of C₄H₄O₄²⁻, to give M(III) with 1 × succinate, at a net charge of +1", "Binding of L, with a charge of −2, to give In(III) with 1 × L, at a net charge of +1", "Binding of C₄H₄O₄²⁻, to give In(III) with n × succinate, at a net charge of +3 − 2n"], "method": {"solvent": "There are two models of the water, both inside a continuum. The fuller one gives each solute 12 explicit outer waters, beyond any that are bound to its centre. The other has no outer waters. The continuum has no hydrogen bonds, and hydrates small or highly charged ions too weakly, so without outer waters a reaction that neutralises charge is often too favourable by many powers of ten.", "structures": "The learned potential OrbMol-v2, with a cheap continuum and corrections from DFT, searched the number of bound waters, the donors, the protons' places, the shape and the conformation. The lowest forms were then relaxed in B3LYP-D4 by PySCF, in C-PCM water with SMD's radii, with def2-SVP on H to F, def2-TZVP on heavier atoms (less the main groups' f functions), and diffuse functions on N, chalcogens and halogens. They were ranked by their free energy in ωB97M-V, the main method, less 8 kJ/mol for each bound water, which is our estimate of its gain from outer waters. The lowest was given outer waters, as were any close second and any likely form with one or two more bound waters, which may last only among outer ones. The lowest of those was then taken, by that method and the potential's vibrations, or by DFT's own where those were in doubt. It's used in every method. The model with no outer waters uses the form from which that cluster was begun, which needn't be its own lowest. Except under its clusters, a species is described below as it is with no outer waters.", "outer_waters": "The learned potential searched about 250 arrangements of the outer waters on that form, and B3LYP-D4 relaxed the whole of the likeliest cluster in which the solute keeps its protons and ligands. Its vibrations are from one-sided differences of DFT's forces, less the potential's estimate of their anharmonic error. A solute X has the chemical potential of X(H₂O)₁₂, less that of (H₂O)₁₂ at a twelfth of the liquid's concentration. One minimum so stands for the liquid's many arrangements. Bound waters may come off as it relaxes, which leaves more than 12 outer ones, and those further ones are subtracted at water's own chemical potential. The solute's conformation isn't searched again among the waters, so it may keep an inner hydrogen bond that they would really open. A free ligand, or an ion with only water's ligands, usually has the mean of two or three independent searches. Any CCSD(T) value with outer waters is ωB97M-V's, plus what CCSD(T) changes in the reaction without them, in which each proton is for this counted as H₃O⁺ less H₂O. There is none if a species has another form among the waters.", "free_energies": "All methods share the terms for nuclear motion: a rigid rotor with B3LYP-D4's unscaled harmonic vibrations, from differences of its forces, with Grimme's free-rotor entropy for modes under about 100 cm⁻¹. Small imaginary wavenumbers, which waters' nearly free turns often give, count as real. The terms include the spin's multiplicity and the symmetry number, which for a complex and its clusters is that of its donors on the nearest ideal polyhedron, halved if it's chiral and its ligand isn't. A linear complex has the whole molecule's, if that is larger. Other forms, conformers and orbital degeneracy aren't counted. Solutes are at 1 mol/L, and water is the pure liquid.", "energies": "Final energies are single points by PySCF, in the def2-TZVPD basis with density fitting, in SMD's continuum of water at 25 °C, with SMD18's radii for Br and I and at least 2 Å for each metal. Elements past Kr have def2's scalar-relativistic core potentials, and there is no other relativity, no spin–orbit coupling and no counterpoise correction. The second continuum is C-PCM, with 1.2 times the van der Waals radii (1.32 Å for H, and at least 2.4 Å for metals) and no surface tensions. The values in a vacuum are on the same structures. There most ions with two or more negative charges don't bind their last electrons, which only the basis holds in.", "water": "With outer waters, a water molecule's chemical potential is the step from (H₂O)₁₂ to (H₂O)₁₃, by the means of about 16 searches of each. Without them, it's that of one molecule in the continuum, at 55.34 mol/L.", "properties": "Charges, spins and Wiberg's bond orders are of ωB97M-V's orbitals in SMD, in intrinsic atomic orbitals that are built on the free atoms' Hartree–Fock orbitals. The frontier levels are that calculation's too, where the lowest empty one is often a diffuse state, and the dipole is about the centre of mass.", "tests": "Of 464 species that were searched again with twice the starts, 13 came out over 14 kJ/mol lower with outer waters, which is 2.5 powers of ten in a constant, and 13 as much higher. The largest fall was 25 kJ/mol. Of 925 searches of outer waters on ions that had several, 1 ended over 25 kJ/mol above their middle one, or the lower of two. Such a stray is left out, but wouldn't be noticed in a complex with a ligand, which nearly always has only one. In 189 reactions with no outer waters, ωB97M-V/def2-QZVPPD was 2.9 kJ/mol from the main method on average (4.2% of their free energies' mean size). In 189 reactions with no outer waters, ωB97M-V by Psi4 was 0.9 kJ/mol from the main method on average (1.3% of their free energies' mean size).", "runs": "The runs below include those on rival forms, whose warnings needn't apply to the forms that are used."}, "results": [{"model": "with 12 outer waters", "equation": "[In(H₂O)₆]³⁺ + C₄H₄O₄²⁻ ⇌ [In(C₄H₄O₄)(H₂O)₅]⁺ + H₂O", "known_error": "Against 553 binding constants that were measured, or follow from measured constants, ωB97M-V's values with 12 outer waters were 2.5 powers of ten off on average (50% of their mean size), with a mean error of +1.8. The other methods' average misses were: PBE0-D3(BJ) 3.3, r²SCAN-D4 2.9, CCSD(T) 2.5 (on 131). Between like-charged cases that differ only in the ion or the ligand, the 2741 changes were off by 67% of their measured mean size, and 92% of the 1754 of a power of ten or more had the right sign. Within one oxidation state, the 2708 changes were off by 67% of their measured mean size, and 92% of the 1736 of a power of ten or more had the right sign. The check of ωB97M-V, whose marks were 2 powers of ten, 50% and 85%, was missed. For the 172 with a ligand that we class, like this one, as binding by two donors, the mean error was +2.3, with a standard deviation of 1.8. For the 22 with this case's charges, the mean error was +1.6, with a standard deviation of 1.7. For the 17 with this ion, the mean error was +0.4, with a standard deviation of 2.4. For the 3 with this ligand, the mean error was +3.5.", "scatter": "Independent searches of one solute's outer waters scatter by about 6 kJ/mol, which here is a standard deviation of about 1.4 in the value.", "log₁₀ K of binding": {"ωB97M-V": 8.3, "PBE0-D3(BJ)": 10.1, "r²SCAN-D4": 9.0}, "agreement": "The 3 methods agree in sign, and span 1.8, or 22% of ωB97M-V's value. They share the structures and the model of the water, whose errors aren't in that spread."}, {"model": "with no outer waters", "equation": "[In(H₂O)₆]³⁺ + C₄H₄O₄²⁻ ⇌ [In(C₄H₅O₄)(OH)(H₂O)₄]⁺ + H₂O", "known_error": "Against 553 binding constants that were measured, or follow from measured constants, ωB97M-V's values with no outer waters were 9.3 powers of ten off on average (185% of their mean size), with a mean error of +9.3. The other methods' average misses were: PBE0-D3(BJ) 10.0, r²SCAN-D4 10.1, LC-ωPBE-D3(BJ) 10.4, CCSD(T) 9.1 (on 188). Between like-charged cases that differ only in the ion or the ligand, the 2741 changes were off by 121% of their measured mean size, and 93% of the 1754 of a power of ten or more had the right sign. Within one oxidation state, the 2708 changes were off by 120% of their measured mean size, and 93% of the 1736 of a power of ten or more had the right sign. The check of ωB97M-V, whose marks were 2 powers of ten, 50% and 85%, was missed. For the 172 with a ligand that we class, like this one, as binding by two donors, the mean error was +9.8, with a standard deviation of 4.6. For the 22 with this case's charges, the mean error was +14.4, with a standard deviation of 6.3. For the 17 with this ion, the mean error was +11.2, with a standard deviation of 5.1. For the 3 with this ligand, the mean error was +10.1.", "log₁₀ K of binding": {"ωB97M-V": 19.4, "PBE0-D3(BJ)": 20.4, "r²SCAN-D4": 21.6, "LC-ωPBE-D3(BJ)": 18.8}, "agreement": "The 4 methods agree in sign, and span 2.8, or 14% of ωB97M-V's value. They share the structures and the model of the water, whose errors aren't in that spread.", "in_another_continuum": {"ωB97M-V in C-PCM": 36.3}}], "free_energy's_parts_kJ_per_mol": {"ωB97M-V energy in a vacuum": -2549.8, "ωB97M-V SMD solvation": 2411.9, "B3LYP-D4 nuclear motion, with spin and symmetry": 27.0, "total with no outer waters": -110.9, "ωB97M-V change to the model with outer waters": 63.5, "total with 12 outer waters": -47.4}, "species": [{"species": "[In(H₂O)₆]³⁺", "spin": "singlet", "coordination_number": 6, "shape": "octahedral", "bonds_to_the_centre": [{"donor": "H₂O", "B3LYP-D4_lengths_Å": [2.191, 2.192, 2.193, 2.193, 2.197, 2.199], "ωB97M-V_bond_orders": [0.33, 0.33, 0.33, 0.33, 0.33, 0.33]}], "ωB97M-V_charges_e": {"In": 1.79, "H₂O, on average": 0.2}, "most_positive_proton": {"on": "O", "ωB97M-V_charge_e": 0.451, "B3LYP-D4_bond_length_Å": 0.974}, "ωB97M-V_levels_eV": {"highest filled": -13.05, "lowest empty": -0.287}, "ωB97M-V_dipole_D": 6.04, "ωB97M-V_SMD_solvation_energy_kJ_per_mol": -1974.4, "B3LYP-D4_zero_point_energy_kJ_per_mol": 389.9, "symmetry_number": 24, "searched": {"relaxations by the learned potential": 264, "constitutions ranked by DFT": 9, "forms that DFT began to relax": 6}, "other_forms": [{"form": "[In(H₂O)₇]³⁺", "spin": "singlet", "shape": "capped trigonal prismatic", "donors": {"H₂O": 7}, "free_energy_above_it_with_no_outer_waters_kJ_per_mol": {"ωB97M-V": 15.3, "PBE0-D3(BJ)": 21.7, "r²SCAN-D4": 11.4, "LC-ωPBE-D3(BJ)": 23.9}}, {"form": "[In(H₂O)₈]³⁺", "spin": "singlet", "shape": "square antiprismatic", "donors": {"H₂O": 8}, "free_energy_above_it_with_no_outer_waters_kJ_per_mol": {"ωB97M-V": 23.5, "PBE0-D3(BJ)": 35.5, "r²SCAN-D4": 18.6, "LC-ωPBE-D3(BJ)": 40.1}}], "forms_compared_with_outer_waters": {"about": "Each is from its own search, and as DFT left it. Their free energies are by ωB97M-V and the learned potential's vibrations, and are unsure by about 10 kJ/mol. ", "forms": [{"form": "[In(H₂O)₆]³⁺", "spin": "singlet", "shape": "octahedral", "donors": {"H₂O": 6}, "free_energy_kJ_per_mol": 0}, {"form": "[In(H₂O)₈]³⁺", "spin": "singlet", "shape": "dodecahedral", "donors": {"H₂O": 8}}]}, "its_clusters_with_outer_waters": [{"hydrogen_bonds_given_to_the_outer_waters": 12, "hydrogen_bonds_taken_from_them": 3, "ωB97M-V_charge_on_them_e": 0.91, "B3LYP-D4_bonds_to_the_centre_Å": {"H₂O": [2.196, 2.199, 2.2, 2.203, 2.204, 2.215]}, "ωB97M-V_chemical_potential_less_that_with_no_outer_waters_kJ_per_mol": -68.6}, {"hydrogen_bonds_given_to_the_outer_waters": 12, "hydrogen_bonds_taken_from_them": 2, "ωB97M-V_charge_on_them_e": 0.98, "B3LYP-D4_bonds_to_the_centre_Å": {"H₂O": [2.168, 2.185, 2.198, 2.198, 2.219, 2.233]}, "ωB97M-V_chemical_potential_less_that_with_no_outer_waters_kJ_per_mol": -74.7}]}, {"species": "C₄H₄O₄²⁻", "spin": "singlet", "ωB97M-V_most_negative_donor's_charge_e": -0.8, "ωB97M-V_levels_eV": {"highest filled": -9.354, "lowest empty": 1.169}, "ωB97M-V_dipole_D": 8.32, "ωB97M-V_SMD_solvation_energy_kJ_per_mol": -891.3, "B3LYP-D4_zero_point_energy_kJ_per_mol": 209.6, "symmetry_number": 2, "searched": {"relaxations by the learned potential": 176, "constitutions ranked by DFT": 1, "forms that DFT began to relax": 3}, "its_clusters_with_outer_waters": [{"hydrogen_bonds_given_to_the_outer_waters": 0, "hydrogen_bonds_taken_from_them": 10, "ωB97M-V_charge_on_them_e": -0.64, "ωB97M-V_chemical_potential_less_that_with_no_outer_waters_kJ_per_mol": -41.9}, {"hydrogen_bonds_given_to_the_outer_waters": 0, "hydrogen_bonds_taken_from_them": 11, "ωB97M-V_charge_on_them_e": -0.68, "ωB97M-V_chemical_potential_less_that_with_no_outer_waters_kJ_per_mol": -43.7}, {"hydrogen_bonds_given_to_the_outer_waters": 0, "hydrogen_bonds_taken_from_them": 8, "ωB97M-V_charge_on_them_e": -0.6, "ωB97M-V_chemical_potential_less_that_with_no_outer_waters_kJ_per_mol": -40.7}]}, {"species": "[In(C₄H₅O₄)(OH)(H₂O)₄]⁺", "spin": "singlet", "coordination_number": 6, "shape": "octahedral", "opposite_each_other": ["H₂O and H₂O", "H₂O and OH", "H₂O and carboxyl O of C₄H₅O₄"], "bonds_to_the_centre": [{"donor": "carboxyl O of C₄H₅O₄", "B3LYP-D4_lengths_Å": [2.169], "ωB97M-V_bond_orders": [0.37]}, {"donor": "OH", "B3LYP-D4_lengths_Å": [2.102], "ωB97M-V_bond_orders": [0.49]}, {"donor": "H₂O", "B3LYP-D4_lengths_Å": [2.221, 2.237, 2.238, 2.242], "ωB97M-V_bond_orders": [0.32, 0.3, 0.29, 0.3]}], "ωB97M-V_charges_e": {"In": 1.64, "C₄H₅O₄": -0.72, "OH": -0.51, "H₂O, on average": 0.15}, "the_ligands'_movable_protons_are_on": {"carboxyl O": 1}, "most_positive_proton": {"on": "O", "ωB97M-V_charge_e": 0.443, "B3LYP-D4_bond_length_Å": 0.973}, "ωB97M-V_levels_eV": {"highest filled": -10.486, "lowest empty": 0.105}, "ωB97M-V_dipole_D": 17.38, "ωB97M-V_SMD_solvation_energy_kJ_per_mol": -423.1, "B3LYP-D4_zero_point_energy_kJ_per_mol": 540.8, "symmetry_number": 1, "searched": {"relaxations by the learned potential": 220, "constitutions ranked by DFT": 32, "forms that DFT began to relax": 9}, "other_forms": [{"form": "[In(C₄H₄O₄)(H₂O)₅]⁺", "spin": "singlet", "shape": "octahedral", "donors": {"carboxyl O of C₄H₄O₄": 1, "H₂O": 5}, "free_energy_above_it_with_no_outer_waters_kJ_per_mol": {"ωB97M-V": -3.6, "PBE0-D3(BJ)": -4.9, "r²SCAN-D4": -2.0, "LC-ωPBE-D3(BJ)": -5.4}}, {"form": "[In(C₄H₅O₄)(OH)(H₂O)₃]⁺", "spin": "singlet", "shape": "octahedral", "donors": {"carboxyl O of C₄H₅O₄": 2, "H₂O": 3, "OH": 1}, "the_ligands'_movable_protons_are_on": {"carboxyl O": 1}, "free_energy_above_it_with_no_outer_waters_kJ_per_mol": {"ωB97M-V": -7.6, "PBE0-D3(BJ)": -2.9, "r²SCAN-D4": 1.4, "LC-ωPBE-D3(BJ)": -7.9}}], "B3LYP-D4_harmonic_wavenumbers_cm⁻¹": "76i 50 65 68 76 102 114 125 131 138 140 150 160 162 195 209 219 248 259 299 310 326 355 363 368 378 429 449 466 474 482 541 590 598 615 637 650 672 692 707 803 843 860 880 936 959 996 1016 1046 1176 1216 1301 1339 1355 1387 1413 1420 1507 1568 1573 1579 1588 1615 1654 2145 2989 3059 3066 3120 3137 3394 3722 3725 3770 3775 3793 3797 3800", "B3LYP-D4_atoms_Å": "In 0.000 0.000 0.000; O 0.216 -0.783 2.011; C -0.403 -0.355 3.057; O -1.605 -0.016 3.057; C 0.419 -0.247 4.333; C 1.936 -0.167 4.097; C 2.286 0.650 2.873; O 3.149 0.302 2.062; O 1.568 1.742 2.722; H 0.187 -1.125 4.957; H 0.047 0.629 4.883; H 2.385 -1.160 3.969; H 2.416 0.297 4.975; O 0.775 1.920 0.360; O 2.101 -0.723 -0.261; O -2.144 0.279 0.505; O -0.395 0.516 -2.146; O -0.563 -2.065 -0.655; H 0.079 2.595 0.319; H 1.354 1.933 1.702; H 2.636 -0.359 0.488; H 2.524 -0.404 -1.076; H -2.501 1.158 0.293; H -2.138 0.196 1.512; H -0.307 -0.221 -2.777; H 0.169 1.232 -2.488; H -1.359 -2.118 -1.212; H 0.138 -2.526 -1.148", "its_clusters_with_outer_waters": [{"its_form_in_this_cluster": {"form": "[In(C₄H₄O₄)(H₂O)₅]⁺", "spin": "singlet", "shape": "octahedral", "donors": {"carboxyl O of C₄H₄O₄": 1, "H₂O": 5}}, "hydrogen_bonds_given_to_the_outer_waters": 8, "hydrogen_bonds_taken_from_them": 5, "ωB97M-V_charge_on_them_e": 0.42, "B3LYP-D4_bonds_to_the_centre_Å": {"carboxyl O of C₄H₄O₄": [2.18], "H₂O": [2.163, 2.193, 2.196, 2.226, 2.231]}, "ωB97M-V_chemical_potential_less_that_with_no_outer_waters_kJ_per_mol": -59.2}], "the_first_cluster's_B3LYP-D4_atoms_Å": "In 0.000 0.000 0.000; O 0.157 -0.857 1.998; C -0.675 -0.709 2.970; O -1.909 -0.576 2.797; C -0.120 -0.687 4.379; C 1.392 -0.525 4.484; C 1.980 0.628 3.677; O 3.194 0.552 3.354; O 1.232 1.614 3.372; H -0.434 -1.626 4.866; H -0.649 0.116 4.911; H 1.914 -1.443 4.183; H 1.661 -0.352 5.540; O 0.639 1.961 0.839; O 2.042 -0.619 -0.353; O -2.121 0.552 0.419; O -0.277 1.015 -1.927; O -0.780 -1.863 -0.855; H -0.167 2.544 0.900; H 0.944 1.851 1.794; H 2.758 -0.071 0.108; H 2.300 -0.650 -1.316; H -2.166 1.518 0.636; H -2.275 0.092 1.291; H -0.614 0.365 -2.599; H 0.556 1.423 -2.308; H -0.973 -1.738 -1.820; H -0.140 -2.635 -0.774; O -3.223 0.993 4.619; H -4.073 1.255 4.234; H -2.848 0.333 3.988; O -1.730 3.113 1.258; H -1.624 3.087 2.253; H -2.056 3.994 1.024; O 0.903 -3.869 -0.508; H 1.325 -3.619 0.355; H 1.621 -3.836 -1.160; O 2.753 -0.524 -2.939; H 3.707 -0.640 -3.067; H 2.582 0.452 -3.020; O 1.115 -1.793 -4.740; H 1.294 -2.745 -4.711; H 1.770 -1.386 -4.121; O -1.106 -1.074 -3.417; H -1.906 -1.118 -3.963; H -0.349 -1.389 -3.984; O 3.916 0.806 0.772; H 3.704 1.696 0.420; H 3.674 0.829 1.734; O -1.214 2.799 3.857; H -0.388 2.263 3.789; H -1.907 2.188 4.194; O 1.858 -3.055 1.916; H 2.777 -2.751 1.870; H 1.328 -2.234 2.019; O 1.989 2.042 -2.850; H 1.952 2.680 -3.603; H 2.362 2.522 -2.072; O 2.805 3.063 -0.450; H 2.961 4.002 -0.268; H 1.978 2.824 0.031; O 1.833 3.732 -5.001; H 2.695 4.063 -5.299; H 1.317 4.533 -4.815"}], "run_times": ["a search by a learned potential (OrbMol-v2, with a cheap continuum), with single points by B3LYP-D4 in C-PCM water in PySCF, 3 runs (3 to 25 atoms): 18 to 179 s each on 8 vCPUs (AMD EPYC).", "relaxation of the likeliest forms by B3LYP-D4 in C-PCM water, in PySCF, 2 runs (19 to 25 atoms): 99 to 591 s each on 8 vCPUs (AMD EPYC, Intel Xeon).", "a search by a learned potential (OrbMol-v2, with a cheap continuum), with single points and forces by B3LYP-D4 in C-PCM water in PySCF (25 atoms): 411 s on 8 vCPUs (AMD EPYC).", "relaxation of the likeliest forms by B3LYP-D4 in C-PCM water, in PySCF, 2 runs (3 to 12 atoms): 17 to 123 s each on 4 vCPUs (AMD EPYC).", "vibrations by B3LYP-D4 in C-PCM water, in PySCF, 2 runs (3 to 12 atoms): 5 to 228 s each on 4 vCPUs (AMD EPYC, Intel Xeon).", "def2-TZVPD single points in PySCF, in four functionals in SMD water, and in ωB97M-V also in C-PCM and a vacuum, 7 runs (3 to 25 atoms): 11 to 590 s each on 4 vCPUs (AMD EPYC, Intel Xeon).", "vibrations by B3LYP-D4 in C-PCM water, in PySCF, 6 runs (19 to 28 atoms): 238 to 1,384 s each on 16 vCPUs (AMD EPYC, Intel Xeon).", "a search of outer waters by a learned potential (OrbMol-v2, with a cheap continuum), 9 runs (48 to 64 atoms): 778 to 1,400 s each on 32 vCPUs (AMD EPYC, Intel Xeon).", "relaxation with outer waters by B3LYP-D4 in C-PCM water, in PySCF, 7 runs (48 to 61 atoms): 510 to 1,517 s each on 16 vCPUs (AMD EPYC, Intel Xeon).", "def2-TZVPD single points in PySCF, in three functionals in SMD water, 5 runs (48 to 55 atoms): 752 to 1,727 s each on 16 vCPUs (AMD EPYC).", "def2-TZVPD single points in PySCF, in three functionals in SMD water, 4 runs (61 to 64 atoms): 846 to 1,424 s each on 32 vCPUs (AMD EPYC, Intel Xeon).", "vibrations with outer waters by B3LYP-D4 in C-PCM water, in PySCF, 14 runs (48 to 64 atoms): 997 to 4,063 s each on 32 vCPUs (AMD EPYC, Intel Xeon).", "a search by a learned potential (OrbMol-v2, with a cheap continuum), with single points and forces by B3LYP-D4 in C-PCM water in PySCF (31 atoms): 1,047 s on 16 vCPUs (Intel Xeon).", "relaxation of the likeliest forms by B3LYP-D4 in C-PCM water, in PySCF (31 atoms): 1,195 s on 16 vCPUs (AMD EPYC).", "def2-TZVPD single points in PySCF, in four functionals in SMD water, and in ωB97M-V also in C-PCM and a vacuum, 4 runs (25 to 31 atoms): 559 to 997 s each on 8 vCPUs (AMD EPYC).", "a search for forms with more bound waters by a learned potential (OrbMol-v2, with a cheap continuum), with single points by B3LYP-D4 in C-PCM water in PySCF (31 atoms): 121 s on 8 vCPUs (AMD EPYC).", "relaxation with outer waters by B3LYP-D4 in C-PCM water, in PySCF, 2 runs (64 atoms): 921 to 1,214 s each on 32 vCPUs (AMD EPYC)."]}